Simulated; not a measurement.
{"material": "amorphous As₂₈Ge₂₃Se₃₂S₁₇", "family": "selector and phase-change alloys", "design": {"base": "Se", "second": "Ge", "second_percent": 23, "third": "S", "third_percent": 17, "fourth": "As", "fourth_percent": 28}, "nominal_atomic_percent": {"As": 28.0, "Ge": 23.0, "S": 17.0, "Se": 32.0}, "method": "One cell of this glass, which learned potentials quenched from the melt and DFT then relaxed. One cell's values scatter about the glass's. The melts were cooled under a load, which was chosen to bring six trial glasses near their measured densities. So fast a quench leaves more disorder than a real glass has, and the composition may really crystallise or unmix. VASP then calculated the cells in r²SCAN+rVV10 at one k-point, without spin. A cell counts as relaxed if no force is over 0.15 eV/Å. A learned potential proposes how the ions follow a strain or a field, and directions in which it slides are pinned. That can leave one cell's modulus a fifth too high. The moduli are Voigt's averages, an upper bound. Neighbours are counted within 0.4 Å of the sum of their covalent radii but not across four-membered rings, and their means are over the atoms. The mean bond length averages each kind of bond's median. The formation energy is from the elements' crystals and molecules, whose runs had their own cutoff and k-meshes, with no correction. The electrons' responses are plain r²SCAN's. The spectrum is of independent electrons on a finer mesh, with the empty bands raised by HSE06's shift. Tauc's line is fitted where α is 100,000 to 400,000 per cm. The index is at 1550 nm, from that spectrum alone. The index leaves out the defects' absorption, below the Tauc gap or under 0.25 eV in r²SCAN. A nearly gapless cell's index can be a fifth from the others'.", "check_against_measurements": {"summary": "Against measurements on chalcogenide films and glasses, this method's mean error, and its root-mean-square error in a change, were: density 3% low and 4% (32 cases, and 1 with no value); Young's modulus 14% low and 20% (32 cases); index 7% high and 11% (18 cases); dielectric constant κ 4% high and 24% (8 cases, and 2 with no value); Tauc gap 22% low and 29% (27 cases). Over amorphous materials of all sorts, they were 1% high and 2% for 50 bond lengths, and 1% high and 13% for 53 coordination numbers. Between like materials the Tauc gap did no better than predicting no change. There were too few cases to judge dielectric constant κ. No formation energy or thermal conductivity was compared.", "properties": {"density": {"bar": "met", "least_change_taken_as_resolved": "10%"}, "Young's modulus": {"bar": "missed, with an error in a change of 20%, against a bar of 13% and 44% for predicting no change", "least_change_taken_as_resolved": "22%"}, "refractive index": {"bar": "missed, with an error in a change of 11%, against a bar of 3.5% and 22% for predicting no change", "least_change_taken_as_resolved": "13%"}, "mean bond length": {"bar": "missed, with an error in a change of 2.7% among films, against a bar of 2% and 22% for predicting no change", "least_change_taken_as_resolved": "4%"}, "mean coordination number": {"bar": "missed, with an error in a change of 13% (15% among films), against a bar of 10% and 69% for predicting no change", "least_change_taken_as_resolved": "17%"}}, "failed": {"Tauc gap, between like materials": "an error in a change of 29%, against a bar of 9% and 24% for predicting no change"}}, "atoms_in_the_cell": {"As": 28, "Ge": 23, "S": 17, "Se": 32}, "density_g_per_cm3": 4.058, "youngs_modulus_gpa": 18.975, "mean_coordination": 2.74, "mean_bond_length_angstrom": 2.387, "formation_energy_ev_per_atom": -0.119, "bulk_modulus_gpa": 14.304, "shear_modulus_gpa": 7.419, "failures": [], "structure_from_the_learned_potential": {"cubic_cell_side_angstrom": 14.022, "positions_angstrom": {"As": [[4.253, 9.142, 13.301], [6.183, 10.286, 9.329], [2.698, 7.625, 0.541], [10.054, 9.956, 9.115], [11.546, 9.261, 7.269], [2.993, 13.107, 10.634], [4.612, 13.378, 0.558], [8.421, 3.469, 1.685], [8.014, 8.667, 8.722], [5.11, 7.309, 11.823], [11.96, 4.725, 13.655], [1.857, 1.158, 11.492], [6.012, 8.803, 1.029], [6.908, 10.781, 6.951], [9.15, 11.659, 7.589], [13.45, 12.648, 6.69], [1.208, 5.885, 9.963], [3.857, 13.121, 3.802], [10.581, 4.279, 6.865], [3.132, 11.854, 1.768], [1.465, 11.594, 5.67], [4.663, 6.909, 1.857], [11.864, 1.38, 12.365], [10.642, 4.411, 9.359], [13.37, 10.698, 8.246], [6.02, 0.132, 2.905], [11.735, 11.864, 5.116], [12.53, 5.238, 3.187]], "Ge": [[3.572, 7.757, 10.018], [11.847, 2.219, 6.64], [7.232, 2.94, 4.779], [4.619, 2.519, 13.169], [12.399, 5.875, 6.527], [12.499, 11.388, 1.681], [5.711, 1.557, 7.267], [9.681, 5.283, 0.536], [3.76, 7.657, 3.989], [3.382, 5.923, 12.943], [10.03, 1.638, 1.159], [12.586, 8.48, 12.82], [0.759, 5.549, 4.143], [13.743, 11.573, 12.373], [11.909, 13.921, 3.747], [4.014, 4.169, 4.735], [5.063, 10.514, 2.488], [9.157, 7.106, 11.627], [6.219, 0.675, 11.141], [9.742, 0.73, 8.96], [10.409, 8.906, 0.052], [12.977, 1.746, 8.843], [1.808, 0.863, 6.054]], "S": [[4.63, 4.481, 0.12], [0.122, 10.628, 0.367], [12.009, 10.535, 11.576], [12.691, 3.653, 9.964], [13.101, 13.534, 1.915], [1.455, 8.022, 10.714], [7.544, 8.624, 6.553], [5.622, 3.5, 3.337], [4.499, 9.698, 4.531], [2.272, 0.613, 3.768], [11.351, 6.877, 11.55], [8.157, 6.65, 9.602], [3.243, 5.818, 8.971], [11.741, 0.101, 9.877], [6.787, 0.729, 5.163], [8.663, 9.069, 12.503], [9.123, 3.695, 3.813]], "Se": [[0.521, 4.839, 6.405], [8.195, 5.24, 12.686], [13.266, 6.132, 1.062], [8.16, 13.049, 9.309], [9.99, 0.211, 13.241], [1.032, 9.576, 6.951], [4.222, 2.31, 10.817], [1.583, 4.665, 12.032], [10.214, 11.057, 1.133], [3.004, 12.861, 7.017], [3.581, 2.72, 6.609], [2.333, 4.174, 3.067], [1.382, 7.835, 3.958], [9.056, 2.689, 10.066], [11.802, 7.079, 4.56], [1.206, 1.145, 9.084], [10.031, 0.714, 6.603], [13.832, 13.974, 12.781], [4.196, 9.415, 8.414], [7.049, 3.657, 6.964], [12.933, 1.916, 4.55], [3.04, 1.133, 0.322], [6.778, 1.652, 13.347], [9.543, 7.313, 1.727], [4.544, 6.25, 5.734], [1.609, 11.21, 10.95], [13.013, 10.358, 3.742], [12.3, 2.513, 0.784], [6.973, 11.957, 2.86], [9.678, 0.198, 2.997], [4.853, 12.711, 12.136], [12.469, 7.349, 8.376]]}}, "structure_relaxed_by_dft": {"cubic_cell_side_angstrom": 14.093, "positions_angstrom": {"As": [[4.5, 8.956, 13.264], [5.649, 10.692, 9.9], [2.826, 7.498, 0.36], [10.194, 10.24, 9.236], [11.615, 9.47, 7.362], [2.401, 12.861, 10.244], [4.965, 13.011, 0.072], [8.459, 3.446, 1.687], [8.092, 8.948, 9.374], [5.115, 7.185, 11.577], [11.999, 4.976, 13.666], [1.976, 1.144, 11.094], [6.135, 8.502, 1.013], [6.584, 11.077, 7.575], [8.928, 11.914, 7.965], [13.615, 12.758, 6.776], [0.814, 6.261, 10.361], [4.21, 13.175, 3.554], [10.625, 4.344, 7.026], [3.388, 11.812, 1.583], [1.388, 11.58, 5.545], [4.65, 6.704, 1.832], [12.175, 1.445, 12.833], [10.838, 4.471, 9.497], [13.547, 10.771, 8.317], [6.083, 13.957, 2.078], [11.663, 12.078, 5.433], [12.53, 5.257, 3.19]], "Ge": [[3.316, 7.991, 10.148], [11.83, 2.259, 6.745], [7.141, 2.941, 4.819], [4.828, 2.293, 12.82], [12.432, 5.955, 6.646], [12.434, 11.368, 1.947], [5.747, 1.649, 7.218], [9.716, 5.304, 0.61], [3.711, 7.627, 3.887], [3.495, 5.757, 12.854], [10.121, 1.636, 1.303], [12.842, 8.567, 13.201], [0.69, 5.583, 4.133], [13.991, 11.574, 12.853], [11.871, 13.988, 3.893], [3.942, 4.134, 4.654], [5.198, 10.366, 2.329], [9.347, 7.03, 11.759], [6.235, 1.071, 10.062], [10.014, 0.765, 9.258], [10.539, 8.906, 0.165], [13.101, 1.807, 8.836], [1.899, 0.746, 5.705]], "S": [[4.727, 4.21, 13.965], [0.017, 10.442, 0.761], [12.411, 10.515, 11.791], [12.895, 3.692, 10.017], [13.128, 13.482, 2.125], [1.391, 8.256, 11.304], [7.219, 8.94, 7.291], [5.591, 3.516, 3.297], [4.514, 9.647, 4.393], [2.514, 0.519, 3.475], [11.594, 6.736, 11.923], [8.68, 6.794, 9.622], [2.533, 6.336, 8.867], [12.057, 0.11, 9.934], [6.73, 0.791, 5.279], [8.917, 9.041, 12.597], [9.053, 3.695, 3.85]], "Se": [[0.455, 4.88, 6.409], [8.229, 5.269, 12.826], [13.31, 6.3, 1.136], [8.508, 13.164, 9.995], [10.192, 0.26, 13.43], [0.987, 9.58, 6.886], [4.04, 2.461, 10.518], [1.588, 4.624, 12.016], [10.219, 11.07, 1.154], [3.065, 12.839, 6.771], [3.52, 2.691, 6.503], [2.193, 4.134, 3.034], [1.313, 7.861, 3.828], [9.343, 2.756, 10.332], [11.75, 7.051, 4.651], [1.308, 1.47, 8.746], [9.988, 0.762, 6.871], [14.053, 13.964, 12.99], [3.692, 9.902, 8.771], [6.973, 3.805, 6.983], [12.913, 1.921, 4.658], [3.41, 0.782, 13.969], [6.969, 1.449, 12.584], [9.601, 7.34, 1.813], [4.358, 6.226, 5.701], [2.206, 11.447, 12.255], [12.663, 10.35, 4.063], [12.363, 2.51, 1.009], [7.095, 11.843, 2.644], [9.648, 0.202, 3.145], [4.816, 12.97, 10.558], [12.457, 7.498, 8.483]]}}, "run_times": ["melt and quench on a learned NEP in LAMMPS, and an anneal on PET-MAD-S 1.6, 6 runs (100 atoms): 725 to 844 s each on 4 vCPUs (Intel Xeon).", "r²SCAN+rVV10 relaxation in VASP, 6 runs (100 atoms): 315 to 1,589 s each on 16 vCPUs (AMD EPYC, Intel Xeon).", "r²SCAN response to a field in VASP, 4 runs (100 atoms): 1,253 to 3,720 s each on 16 vCPUs (AMD EPYC, Intel Xeon).", "r²SCAN+rVV10 elastic constants in VASP, 6 runs (100 atoms): 860 to 1,248 s each on 16 vCPUs (AMD EPYC, Intel Xeon).", "HSE06 levels in VASP, 4 runs (100 atoms): 137 to 263 s each on 16 vCPUs (AMD EPYC, Intel Xeon).", "r²SCAN optical spectrum in VASP, 4 runs (100 atoms): 447 to 887 s each on 16 vCPUs (AMD EPYC, Intel Xeon).", "r²SCAN+rVV10 force constants in VASP, 3 runs (100 atoms): 486 to 1,184 s each on 16 vCPUs (AMD EPYC)."]}